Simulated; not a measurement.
{"series": "The residual resistivity of Ta (bcc) with Sb on sites of Ta", "what_changes": "their number", "about": "These values are gathered from the members' own records, and the series may have further members that aren't given here. A pair of members is compared in the methods that have both. The methods disagree on it if two put it in opposite orders, each by more than any stated margin, and it's otherwise too close to tell if one is within that margin. Signs are counted likewise. A percentage is null where the mean size is within the margin. Agreement between methods doesn't show that they're right.", "quantities": [{"quantity": "the residual resistivity, in µΩ·cm", "methods_and_checks": ["The Kubo–Greenwood formula on plane-wave DFT in VASP, with our own extrapolation from an added scattering rate η to none, in three random supercells of about 200 sites, with their atoms at rest after relaxations by a learned potential and then PBEsol. The cells' scatter leaves a value unsure by several per cent or more, in all the methods alike, so close members' order is unsure. We didn't calculate whether a crystal would hold so much disorder. We compared about 680 of our results with about 3 defects for each 100 sites, in PBEsol, with the dilute limit by another method and program, which they needn't match exactly. In hosts with ample carriers, about 530 defects with no spin gave a median of 0.99 times that limit, with four fifths between 0.78 and 1.22 times, and all between 0.3 and 2.5. Another 70 weak scatterers, whose limit is under 5 µΩ·cm, gave 0.8 to 2.3 times, and 34 that were run with spin 0.2 to 1.9. In semimetals and other hosts with few carriers, 46 gave 0.1 to 3.3 times. That leaves out the cases that we call unresolved and ten whose guests lay in another place, and no larger amount was compared. The functionals share these errors, so their spread is no bound on them. This method narrowly passed its lab check on crystals. r²SCAN (or PBEsol, for three with moments) was off by a factor of 1.32 on average, where our limit for passing is 1.35, against the measured residual resistivities of 21 crystals with 2 to 26% of vacancies or solutes. It gave 0.6 to 1.3 times the measured value, but 3.5 times for one nitride whose perfect crystal is unstable. It put in the right order all ten pairs that differ only in amount, and whose measured values differ by over 20%. None had interstitials or exchanged atoms, and none was of NiAl, TiN, Ru, Mo, Rh or Ir."], "members": [{"member": "3.0 for each 100 of all its sites", "r²SCAN": 20.7, "PBEsol": 20.1, "LDA": 20.0}, {"member": "12.0 for each 100 of all its sites", "r²SCAN": 88.5, "PBEsol": 83.6, "LDA": 82.0}], "agreement": {"margin": 2.0, "all methods": {"on_each_member's_sign": {"agree": 2, "disagree": 0}, "on_each_pair's_order": {"agree": 1, "disagree": 0}}, "PBEsol against r²SCAN": {"on_each_member's_sign": {"agree": 2, "disagree": 0}, "on_each_pair's_order": {"agree": 1, "disagree": 0}, "mean_difference": -2.75, "mean_absolute_difference_as_percent_of_the_mean_size": 5.0, "mean_absolute_difference_in_changes_between_members_as_percent_of_their_mean_size": 6.3}, "LDA against r²SCAN": {"on_each_member's_sign": {"agree": 2, "disagree": 0}, "on_each_pair's_order": {"agree": 1, "disagree": 0}, "mean_difference": -3.6, "mean_absolute_difference_as_percent_of_the_mean_size": 6.6, "mean_absolute_difference_in_changes_between_members_as_percent_of_their_mean_size": 8.6}}}]}